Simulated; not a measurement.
{"formula": "C24H20I2N4O10", "space_group": "P-1", "property": "orbital make-up of the electronic states", "method": {"name": "r²SCAN+rVV10, with Löwdin's projections of the states", "program": "our DFT code", "known_error": "In our tests on 61 crystals, our DFT code and VASP agreed within 0.05 eV on a centre and 1 point on a share nine times in ten, but another choice of orbitals often changes a share by 10 to 60% of itself, and typically moves a centre by 0.1 eV, or by 0.3 for an early metal's d and 0.7 for a metal's p."}, "notes": ["Our DFT code projects the states on free atoms' orbitals, made orthogonal by Löwdin's method, and our own script averages over energy, so counts and shares are approximate.", "A shell's centre is the mean energy of the middle 80% of its filled states, over all its element's atoms, and its marks are the means around their 10% and 90% points. Its count includes its share of the bonds, so a formally empty shell has one too.", "Energies are from the valence-band top, and states are counted down to −12 eV. A shell may have gaps between its marks, so its centre is a mean and needn't be a level. Weight in a distant band can pull a mark far out, and the centre too.", "The shares of the highest filled and the lowest empty state are means over any states that are degenerate with them. Those within 0.3 eV can differ, since a flatter band nearby can outweigh that state.", "The rest of the states lies in shells that aren't named, such as most elements' outer s, or in no orbital, as between the atoms.", "These states are calculated without spin–orbit coupling, which would split I 5p."], "caution": "Some of these results are doubtful; see the notes after them.", "values": {"filled_shells": {"C 2p": {"electrons_per_atom": 2.6, "centre_eV": -5.43, "lower_mark_eV": -10.0, "upper_mark_eV": -1.8}, "H 1s": {"electrons_per_atom": 0.6, "centre_eV": -6.89, "lower_mark_eV": -10.6, "upper_mark_eV": -3.7}, "O 2p": {"electrons_per_atom": 4.5, "centre_eV": -4.41, "lower_mark_eV": -8.9, "upper_mark_eV": -1.9}, "N 2p": {"electrons_per_atom": 3.0, "centre_eV": -7.07, "lower_mark_eV": -10.1, "upper_mark_eV": -1.9}, "I 5p": {"electrons_per_atom": 4.9, "centre_eV": -1.63, "lower_mark_eV": -4.4, "upper_mark_eV": -0.5}}, "shares_within_0.3_eV_of_the_valence_band_top_percent": {"I 5p": 65, "C 2p": 32, "O 2p": 2, "the rest": 1}, "shares_within_0.3_eV_of_the_conduction_band_bottom_percent": {"O 2p": 39, "C 2p": 33, "N 2p": 23, "I 5p": 1, "the rest": 3}, "shares_of_the_highest_filled_state_percent": {"I 5p": 66, "C 2p": 32, "O 2p": 1, "the rest": 1}, "shares_of_the_lowest_empty_state_percent": {"O 2p": 39, "C 2p": 34, "N 2p": 23, "H 1s": 1, "the rest": 3}}, "structure": {"cell": {"a": 6.349, "b": 7.374, "c": 13.648, "alpha": 98.3, "beta": 100.55, "gamma": 92.41}, "sites": [["C", "2i", 0.0151, 0.4109, 0.4889], ["C", "2i", 0.0276, 0.7247, 0.2822], ["C", "2i", 0.0327, 0.5991, 0.7663], ["C", "2i", 0.0646, 0.3205, 0.9915], ["C", "2i", 0.1135, 0.4269, 0.7587], ["C", "2i", 0.1499, 0.6458, 0.0385], ["C", "2i", 0.1704, 0.7248, 0.5496], ["C", "2i", 0.1841, 0.3756, 0.2642], ["C", "2i", 0.2154, 0.4674, 0.0305], ["C", "2i", 0.2453, 0.7031, 0.3155], ["C", "2i", 0.3227, 0.5283, 0.3059], ["C", "2i", 0.4005, 0.8636, 0.3605], ["H", "2i", 0.0341, 0.1406, 0.716], ["H", "2i", 0.1157, 0.1816, 0.9848], ["H", "2i", 0.1756, 0.3627, 0.4992], ["H", "2i", 0.1646, 0.0315, 0.3948], ["H", "2i", 0.2454, 0.9887, 0.6008], ["H", "2i", 0.2412, 0.2392, 0.2544], ["H", "2i", 0.2819, 0.4108, 0.7849], ["H", "2i", 0.3818, 0.4404, 0.0547], ["H", "2i", 0.4276, 0.1327, 0.4204], ["H", "2i", 0.491, 0.5127, 0.3323], ["O", "2i", 0.1063, 0.9101, 0.8223], ["O", "2i", 0.1147, 0.8912, 0.5801], ["O", "2i", 0.3566, 0.6861, 0.552], ["O", "2i", 0.3746, 0.7381, 0.8231], ["O", "2i", 0.4021, 0.1519, 0.6334], ["N", "2i", 0.181, 0.7602, 0.8071], ["N", "2i", 0.3225, 0.0199, 0.394], ["I", "2i", 0.3771, 0.8681, 0.0947]], "relaxed_in": "r²SCAN+rVV10", "starting_structure": "a measured one from the Crystallography Open Database"}, "ground_state": {"method": "r²SCAN+rVV10", "program": "our DFT code", "energy_above_hull_meV_per_atom": 327, "magnetic_order": "none"}, "notes_on_the_results": {"notes": ["What a shell has below the lowest energy that is counted, as in the 2s bands of N, O and F, is left out, so its count can be short. That limit may run through a band here, so the marks and centres of H 1s and N 2p may depend on it.", "The remaining notes are on the crystal's structure and ground state.", "Its volume ends 6% smaller than in the measured structure from which it began. The calculation leaves out thermal and zero-point expansion.", "In our tests on crystals of molecules, so narrow a gap in r²SCAN+rVV10 was typically 25 to 40% narrower than HSE06's, which may itself be too narrow."]}, "run_times": {"this_property": ["Our DFT code, r²SCAN+rVV10 single point with density of states (60 atoms, 48 k-points, 360-point k-mesh for the density of states): 5.1 min on 16 vCPUs (Intel Xeon)."]}}